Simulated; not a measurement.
{"material": "amorphous SiO₂/largely crystalline HfO₂ with an oxide layer of 75% Mg and 25% W", "family": "dipole layers between amorphous silica and largely crystalline hafnia", "design": {"dopant": "Mg", "codopant": "W", "share": 25}, "added_cations_1e14_per_cm2": {"Mg": 5.44, "W": 1.81}, "method": "Learned potentials made this structure. NEP89 quenched the two films, and PET-MAD relaxed them, and then, with every mass set to 25 u, melted the middle of the stack at 5000 K, held it at 3200 K for 4.5 ps, cooled it to 1400 K in 9 ps and then to 100 K, and relaxed it. r²SCAN at 500 eV (PAW, Γ point, dipole correction) then relaxed it for up to 12 steps, towards 0.12 eV/Å. Atoms tagged 0 stayed where the potentials put them, and those tagged 2 moved as one body. The undoped stacks' and crystalline oxides' values were calculated beforehand in the DFT code, with the same PAW files. A threshold shift is the vacuum step of a blank, which is the same stack with a layer of HfO₂, less this stack's.", "check_against_measurements": "This method missed its check: for six elements, differences between mean shifts were 0.32 V off, where 0.25 was allowed and predicting no change gives 0.44. That supports a large change's direction, and not its size. The other quantities are unchecked. No measured shift was compared for W.", "limits": "There is no silicon channel, gate metal or fixed charge, and the layer was put at the interface by hand. The potentials have no explicit long-range electrostatics. PET-MAD's energies favour large dipoles more than r²SCAN's do, so it probably exaggerates differences between layers. The slab's free faces can set its gap. The melt's height is fixed by an assumed volume for each oxide, which the added thickness mostly repeats.", "note": "This is one small glass. Its step scatters from glass to glass by 0.6 to 1.2 V, depending on the layer, so only the mean of many is a prediction. A state's shares are as the DFT code divides it among the atoms, and another division would give other shares.", "zero_of_the_shifts": "The blank only adds HfO₂ to HfO₂, which should shift nothing, yet its vacuum step lies 0.26 ± 0.05 V from that of the stack with no layer, for an unknown cause. So the zero of these shifts is unsure by about that much, and those from the blank were mostly more negative than the measured ones. This layer's mean shift is negative from the blank and positive from the stack with no layer, so the calculation doesn't show which way it moves a threshold.", "threshold_shift_of_all_cells_V": {"mean": -0.252, "standard_error": 0.067, "cells": 127, "mean_from_the_stack_with_no_layer": 0.016}, "r2SCAN": {"vacuum_step_hafnia_less_silica_eV": -3.137, "slab_gap_eV": 1.62, "highest_filled_state_shares": {"O": 0.95, "Si": 0.04, "Hf": 0.0, "W": 0.0, "Mg": 0.01}, "lowest_empty_state_shares": {"O": 0.38, "Si": 0.0, "Hf": 0.05, "W": 0.56, "Mg": 0.0}, "threshold_shift_V": 1.193, "largest_force_left_eV_per_angstrom": 0.074, "dopants": {"Mg": {"effective_coordination_number": 3.66, "oxygen_bond_angstrom": 2.003, "share_of_its_oxygens_on_Si": 0.65, "share_of_its_oxygens_on_Hf": 0.5}, "W": {"effective_coordination_number": 5.28, "oxygen_bond_angstrom": 1.909, "share_of_its_oxygens_on_Si": 0.0, "share_of_its_oxygens_on_Hf": 0.92}}, "Si_O_Si_bridges": 39, "oxygens_on_one_Si": 18, "O_O_bonds": 0}, "structure_from_the_learned_potentials": {"cell_angstrom": [10.5, 10.5, 29.0], "elements": "O O O O O Si Si O Si Si Si Si O O O O O O Si O O O Si O Si Si O Si Si O O O O O O Si O O O O Si O O O O Si Si Si O O O Si Si Si O O O O O O O Si O O O Si O O Si Si O O Hf Hf O Hf Hf O Hf O O O O O Hf O O O O Hf O O Hf Hf Hf Hf Hf O Hf O O Hf Hf O O O O O O O O Hf O O Hf O Hf O O O O O Hf O O Hf O O O O O Hf O O O O Hf O Hf O O O Hf O W O Mg O W O O O O Mg O O O Mg O Mg Mg O O Mg", "tags": "11100010101011010011110001001100010111001110101101010011110111000111000021212112221112111112212111112221211122222222222121111112212221112112122211111111111111111111", "positions_angstrom": [[6.991, 2.75, 12.414], [10.265, 8.241, 8.409], [5.693, 9.424, 19.904], [3.056, 2.138, 5.472], [9.836, 2.84, 7.765], [6.588, 8.017, 8.722], [1.721, 6.936, 14.772], [6.633, 6.939, 7.517], [2.821, 8.179, 9.627], [5.746, 5.693, 7.029], [7.294, 3.457, 10.988], [9.728, 3.36, 6.21], [10.294, 1.783, 12.424], [4.79, 1.572, 12.986], [7.892, 8.933, 8.567], [0.355, 9.827, 13.243], [4.562, 0.267, 6.639], [6.863, 2.815, 7.705], [7.791, 6.611, 11.03], [2.304, 1.27, 13.152], [7.337, 5.069, 11.253], [6.601, 7.248, 10.117], [1.737, 2.535, 6.306], [1.404, 1.349, 7.382], [3.181, 6.99, 6.885], [0.078, 7.016, 9.427], [0.522, 5.616, 8.714], [4.098, 9.515, 7.506], [6.36, 1.559, 13.366], [0.341, 1.207, 18.096], [2.936, 9.624, 8.658], [5.341, 8.984, 8.395], [10.031, 4.957, 6.336], [0.575, 1.054, 15.005], [1.696, 6.51, 6.484], [0.755, 0.876, 13.348], [3.631, 8.172, 11.075], [2.642, 6.792, 13.315], [3.284, 7.019, 8.52], [5.412, 4.876, 8.391], [3.491, 2.258, 13.648], [0.52, 1.881, 9.861], [8.772, 2.981, 10.557], [1.871, 3.975, 7.074], [0.594, 4.086, 11.471], [6.883, 3.196, 6.11], [9.505, 5.389, 14.83], [10.328, 2.752, 11.076], [3.531, 8.483, 6.383], [8.107, 5.264, 14.099], [0.426, 2.668, 5.35], [3.928, 7.71, 12.639], [5.512, 3.273, 8.505], [0.095, 1.511, 8.337], [9.292, 6.659, 10.366], [9.491, 9.609, 10.587], [1.386, 7.626, 10.212], [0.276, 6.311, 14.166], [6.562, 4.777, 5.98], [3.779, 2.181, 15.304], [6.576, 2.392, 14.756], [9.318, 9.459, 9.032], [9.449, 0.382, 8.24], [4.343, 6.039, 6.305], [8.344, 2.953, 5.502], [3.878, 3.4, 16.371], [6.001, 3.019, 10.047], [7.901, 7.646, 12.291], [0.892, 5.282, 7.176], [4.426, 1.811, 6.263], [4.299, 2.592, 7.686], [5.72, 2.302, 5.415], [7.37, 1.786, 23.22], [0.491, 2.556, 19.611], [2.118, 0.642, 23.639], [0.395, 8.033, 19.568], [3.87, 1.793, 23.22], [4.491, 3.218, 17.931], [0.208, 2.468, 16.354], [2.115, 5.896, 23.647], [0.367, 3.046, 21.641], [9.118, 8.336, 23.589], [0.262, 6.577, 18.093], [5.893, 4.249, 19.971], [5.583, 5.182, 18.185], [5.622, 0.642, 23.643], [6.944, 1.087, 18.227], [2.167, 3.961, 19.714], [2.282, 3.559, 16.792], [8.074, 7.935, 16.275], [5.408, 10.403, 16.268], [0.365, 5.571, 21.833], [3.865, 7.046, 23.217], [3.709, 2.405, 19.695], [9.118, 9.704, 22.111], [6.51, 8.502, 13.587], [7.214, 7.874, 19.59], [9.013, 6.894, 19.785], [9.079, 5.419, 18.365], [8.866, 1.744, 19.739], [9.115, 5.894, 23.65], [0.367, 1.789, 23.22], [5.619, 9.707, 22.114], [7.268, 9.098, 17.903], [5.617, 5.898, 23.647], [3.788, 5.999, 18.169], [5.768, 1.841, 20.204], [2.063, 1.476, 20.082], [7.37, 0.321, 21.822], [5.617, 3.084, 23.594], [9.118, 3.081, 23.603], [2.117, 9.71, 22.111], [2.114, 8.337, 23.583], [0.367, 8.297, 21.63], [7.368, 7.043, 23.219], [0.367, 0.324, 21.825], [9.117, 4.453, 22.128], [7.377, 3.044, 21.641], [5.614, 8.338, 23.589], [1.996, 6.657, 19.757], [3.868, 8.298, 21.631], [4.14, 0.747, 18.542], [1.871, 5.337, 17.944], [5.544, 6.812, 19.737], [8.902, 1.624, 16.594], [8.989, 0.219, 18.14], [8.809, 4.193, 20.012], [7.372, 8.293, 21.633], [3.866, 5.57, 21.834], [7.256, 6.412, 17.927], [3.871, 0.324, 21.827], [5.618, 4.458, 22.125], [2.119, 3.084, 23.595], [6.24, 7.89, 15.46], [0.073, 3.937, 18.036], [5.059, 4.519, 15.999], [0.366, 7.045, 23.217], [7.32, 3.673, 17.975], [3.666, 7.727, 19.55], [9.116, 0.637, 23.641], [9.28, 9.494, 19.867], [7.369, 5.57, 21.833], [2.115, 4.457, 22.124], [3.869, 3.046, 21.638], [5.409, 10.148, 18.022], [8.606, 8.7, 14.561], [1.84, 4.87, 12.617], [4.234, 8.674, 17.757], [7.241, 2.698, 19.636], [2.081, 9.157, 19.875], [9.109, 6.143, 16.263], [1.862, 8.469, 15.267], [4.317, 8.94, 13.665], [7.073, 2.173, 16.534], [9.694, 9.178, 17.016], [5.353, 6.95, 12.739], [3.234, 3.79, 13.312], [6.423, 4.357, 14.267], [2.13, 6.022, 16.021], [9.334, 9.064, 12.362], [0.104, 9.49, 15.202], [6.88, 0.025, 13.26], [10.178, 3.963, 15.204], [3.966, 8.909, 15.614]]}, "structure_after_r2SCAN": {"cell_angstrom": [10.5, 10.5, 29.0], "elements": "O O O O O Si Si O Si Si Si Si O O O O O O Si O O O Si O Si Si O Si Si O O O O O O Si O O O O Si O O O O Si Si Si O O O Si Si Si O O O O O O O Si O O O Si O O Si Si O O Hf Hf O Hf Hf O Hf O O O O O Hf O O O O Hf O O Hf Hf Hf Hf Hf O Hf O O Hf Hf O O O O O O O O Hf O O Hf O Hf O O O O O Hf O O Hf O O O O O Hf O O O O Hf O Hf O O O Hf O W O Mg O W O O O O Mg O O O Mg O Mg Mg O O Mg", "tags": "11100010101011010011110001001100010111001110101101010011110111000111000021212112221112111112212111112221211122222222222121111112212221112112122211111111111111111111", "positions_angstrom": [[6.992, 2.696, 12.301], [10.262, 8.244, 8.398], [5.649, 9.508, 19.489], [3.056, 2.138, 5.472], [9.836, 2.84, 7.765], [6.588, 8.017, 8.722], [1.608, 6.814, 14.48], [6.633, 6.939, 7.517], [2.787, 8.191, 9.574], [5.746, 5.693, 7.029], [7.305, 3.431, 10.895], [9.728, 3.36, 6.21], [10.208, 1.755, 12.371], [4.805, 1.332, 12.737], [7.892, 8.933, 8.567], [0.557, 9.82, 13.035], [4.562, 0.267, 6.639], [6.863, 2.815, 7.705], [7.792, 6.578, 10.991], [2.28, 1.502, 12.769], [7.284, 5.042, 11.155], [6.598, 7.28, 10.136], [1.737, 2.535, 6.306], [1.404, 1.349, 7.382], [3.181, 6.99, 6.885], [0.068, 7.018, 9.408], [0.522, 5.616, 8.714], [4.098, 9.515, 7.506], [6.354, 1.466, 13.189], [0.295, 1.222, 17.806], [2.936, 9.624, 8.658], [5.341, 8.984, 8.395], [10.031, 4.957, 6.336], [0.802, 1.014, 14.813], [1.696, 6.51, 6.484], [0.835, 0.888, 13.132], [3.645, 8.171, 10.974], [2.573, 6.677, 13.063], [3.284, 7.019, 8.52], [5.412, 4.876, 8.391], [3.609, 2.262, 13.284], [0.537, 1.848, 9.859], [8.796, 3.008, 10.485], [1.871, 3.975, 7.074], [0.652, 4.034, 11.442], [6.883, 3.196, 6.11], [9.428, 5.292, 14.494], [10.326, 2.737, 11.037], [3.531, 8.483, 6.383], [8.034, 5.062, 13.795], [0.426, 2.668, 5.35], [3.864, 7.613, 12.484], [5.512, 3.273, 8.505], [0.095, 1.511, 8.337], [9.282, 6.627, 10.335], [9.472, 9.572, 10.588], [1.377, 7.619, 10.198], [0.127, 6.335, 13.908], [6.562, 4.777, 5.98], [3.695, 2.26, 14.948], [6.391, 2.351, 14.556], [9.313, 9.46, 9.028], [9.449, 0.382, 8.24], [4.343, 6.039, 6.305], [8.344, 2.953, 5.502], [3.833, 3.44, 16.048], [5.981, 2.978, 10.03], [7.898, 7.579, 12.294], [0.892, 5.282, 7.176], [4.426, 1.811, 6.263], [4.299, 2.592, 7.686], [5.72, 2.302, 5.415], [7.287, 1.837, 22.833], [0.437, 2.59, 19.263], [2.034, 0.694, 23.252], [0.267, 8.153, 19.048], [3.786, 1.844, 22.832], [4.503, 3.295, 17.583], [0.254, 2.462, 16.048], [2.031, 5.948, 23.26], [0.284, 3.097, 21.254], [9.034, 8.387, 23.202], [0.175, 6.56, 17.68], [5.845, 4.312, 19.581], [5.507, 5.277, 17.793], [5.539, 0.694, 23.256], [6.872, 1.166, 17.829], [2.101, 4.016, 19.377], [2.25, 3.469, 16.581], [8.214, 7.934, 16.005], [5.295, 10.319, 15.867], [0.282, 5.623, 21.446], [3.782, 7.098, 22.83], [3.648, 2.464, 19.303], [9.035, 9.755, 21.723], [6.389, 8.462, 13.345], [7.155, 7.939, 19.209], [8.966, 6.972, 19.394], [9.005, 5.436, 18.02], [8.776, 1.794, 19.372], [9.032, 5.946, 23.263], [0.284, 1.84, 22.833], [5.536, 9.758, 21.727], [7.29, 9.182, 17.5], [5.534, 5.95, 23.259], [3.698, 6.048, 17.821], [5.685, 1.885, 19.829], [2.026, 1.526, 19.726], [7.287, 0.372, 21.435], [5.534, 3.136, 23.207], [9.035, 3.132, 23.215], [2.033, 9.761, 21.724], [2.031, 8.389, 23.196], [0.283, 8.349, 21.243], [7.285, 7.094, 22.832], [0.283, 0.376, 21.437], [9.034, 4.504, 21.74], [7.294, 3.095, 21.254], [5.53, 8.39, 23.202], [1.865, 6.733, 19.334], [3.785, 8.35, 21.244], [4.084, 0.831, 18.08], [1.786, 5.346, 17.628], [5.461, 6.892, 19.369], [8.941, 1.53, 16.197], [8.948, 0.258, 17.837], [8.739, 4.233, 19.66], [7.289, 8.344, 21.246], [3.783, 5.622, 21.447], [7.207, 6.471, 17.616], [3.788, 0.376, 21.44], [5.534, 4.51, 21.738], [2.036, 3.135, 23.207], [6.456, 7.808, 15.155], [0.002, 3.938, 17.703], [4.943, 4.618, 15.654], [0.282, 7.096, 22.829], [7.305, 3.741, 17.605], [3.559, 7.775, 19.18], [9.033, 0.689, 23.253], [9.119, 9.565, 19.577], [7.286, 5.622, 21.446], [2.031, 4.508, 21.736], [3.786, 3.097, 21.25], [5.374, 10.226, 17.628], [8.94, 8.819, 14.473], [2.175, 4.774, 12.191], [4.174, 8.718, 17.42], [7.152, 2.752, 19.257], [2.003, 9.211, 19.496], [8.989, 6.031, 15.925], [1.833, 8.316, 15.068], [4.242, 8.838, 13.513], [7.211, 2.304, 16.193], [9.928, 9.097, 17.079], [5.272, 6.83, 12.606], [3.704, 3.802, 12.835], [6.221, 4.336, 13.816], [2.044, 5.82, 15.648], [9.39, 9.049, 12.381], [0.255, 9.515, 15.04], [6.933, -0.052, 13.121], [10.193, 3.912, 14.878], [3.738, 8.952, 15.398]]}, "run_times": ["melt and quench of 2 cells with the learned potential PET-MAD, 64 runs (164 atoms): 1,999 to 5,488 s each on 4 vCPUs (AMD EPYC, Intel Xeon).", "r²SCAN relaxation, 128 runs (164 atoms): 104 to 896 s each on 16 vCPUs (AMD EPYC, Intel Xeon).", "HSE06 single point, 4 runs (164 atoms): 408 to 715 s each on 16 vCPUs (AMD EPYC, Intel Xeon)."]}